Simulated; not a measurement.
{"formula": "PdGaCrO6", "space_group": "P4_2nm", "property": "lattice thermal conductivity", "of": {"temperature_K": 300}, "method": {"name": "the phonons' Boltzmann equation with three-phonon, four-phonon and isotope scattering but none by spins, and wave-like tunnelling between branches, on forces from r²SCAN", "program": "The DFT code, phono3py 4.13 and FourPhonon 1.3, with our own scripts for the force constants", "known_error": "In our test of r²SCAN near 300 K on 44 crystals that are bonded in three dimensions, it lay typically 13% above single crystals' measured values and 50% above polycrystals', and one in ten was off by a factor of 2. None of those was a metal or a magnet, or held hydrogen."}, "notes": ["The conductivity is a mean over directions, for the perfect lattice as it is at 0 K, whether or not that survives to this temperature.", "The force constants were fitted to the forces in 78 randomly displaced supercells, without the long-range forces of Born charges, for which the crystal's gap in r²SCAN is too narrow.", "The forces are those of the antiferromagnetic state that was calculated, at 0 K. Heat that the spins carry is left out, and so is their scattering of phonons. That scattering would lower the lattice's part, above all where the spins are disordered. In our test at 300 K, MnF₂, MnO and MnTe, and NiO and Fe₂O₃ with a U, came out at 0.7 to 1.4 times their measured conductivities, but Cr₂O₃ at 3.4 times.", "The strongest bonds set the cubic forces' share, which says little of a loosely held atom.", "The carriers' medians are weighted by the heat that each mode carries, and that of the free path needn't be the product of the other two. These medians follow whichever modes still carry the heat, so more scattering can raise them.", "Branches are counted from the lowest at each wavevector.", "The phonons' mesh has 405 wavevectors, and a listed mode's share of the heat is that of all its equivalent wavevectors together. The modes nearest Γ also stand for the longer waves that the mesh misses, so their shares, and those of the lowest frequencies, depend on the mesh.", "Tunnelling between branches is in the conductivity, and is left out of the shares of the heat and of the medians.", "The crystal is taken as perfectly ordered, and any mixing of its elements on one kind of site, as in a solid solution, would usually lower the conductivity, and greatly if their masses differ widely.", "The heat capacity and the diffusivity too are the vibrations' alone.", "Wavevectors q are in the reciprocal axes of the conventional cell.", "The remaining notes are on the crystal's structure and ground state.", "r²SCAN can choose the wrong magnetic order, or give one to a crystal that really has none."], "caution": "The crystal's structure or ground state is in some doubt; see the notes after the results.", "structure": {"cell": {"a": 4.47, "c": 8.937}, "sites": [["Pd", "2a", 0, 0, 0], ["Ga", "2a", 0, 0, 0.3323], ["Cr", "2a", 0, 0, 0.665], ["O", "4c", 0.1887, 0.1887, 0.5045], ["O", "4c", 0.1906, 0.1906, 0.8234], ["O", "4c", 0.2038, 0.2038, 0.1689]], "relaxed_in": "r²SCAN", "starting_structure": "a calculated one from the Alexandria database"}, "values": {"conductivity_W_per_m_K": 17, "conductivity_by_axis_W_per_m_K": {"a": 15, "b": 15, "c": 21}, "isotopically_pure_conductivity_W_per_m_K": 17, "conductivity_in_100_nm_grains_W_per_m_K": 9.5, "conductivity_by_axis_within_one_100_nm_grain_W_per_m_K": {"a": 9.3, "b": 9.3, "c": 9.9}, "frequency_below_which_heat_is_carried_in_100_nm_grains_cm-1": {"50%": 124, "90%": 248}, "percent_of_heat_by_the_lowest_three_branches_in_100_nm_grains": 58, "lattice_thermal_diffusivity_mm2_per_s": 5.7, "isochoric_heat_capacity_MJ_per_m3_K": 3.01, "heat_carriers": {"median_free_path_nm": 68, "median_speed_km_per_s": 4.3, "median_lifetime_ps": 15, "percent_of_heat_capacity_that_carries_half_the_heat": 0.73}, "frequency_below_which_heat_is_carried_cm-1": {"50%": 87, "90%": 201}, "percent_of_heat_by_frequency_cm-1": {"0 to 50": 20, "50 to 100": 39, "100 to 150": 21, "150 to 200": 10, "200 to 250": 5, "250 to 300": 2, "over 300": 3}, "percent_of_heat_by_branch": {"1": 31, "2": 19, "3": 23, "4": 4, "5": 7, "6": 1, "7 to 54": 14}, "modes_that_carry_the_most_heat": [{"branch": 3, "at": "q = (0, 0, 1/5)", "equivalent_wavevectors": 2, "frequency_cm-1": 65, "speed_km_per_s": 8.7, "lifetime_ps": 76, "percent_of_heat": 6.5}, {"branch": 3, "at": "q = (1/9, 0, 1/5)", "equivalent_wavevectors": 8, "frequency_cm-1": 88, "speed_km_per_s": 7.8, "lifetime_ps": 24, "percent_of_heat": 6.2}, {"branch": 1, "at": "q = (1/9, 0, 0)", "equivalent_wavevectors": 4, "frequency_cm-1": 37, "speed_km_per_s": 4.3, "lifetime_ps": 120, "percent_of_heat": 5.9}, {"branch": 3, "at": "q = (1/9, 0, 0)", "equivalent_wavevectors": 4, "frequency_cm-1": 56, "speed_km_per_s": 6.7, "lifetime_ps": 28, "percent_of_heat": 3.4}, {"branch": 2, "at": "q = (0, 0, 1/5)", "equivalent_wavevectors": 2, "frequency_cm-1": 33, "speed_km_per_s": 4.3, "lifetime_ps": 130, "percent_of_heat": 2.8}, {"branch": 1, "at": "q = (0, 0, 1/5)", "equivalent_wavevectors": 2, "frequency_cm-1": 33, "speed_km_per_s": 4.3, "lifetime_ps": 130, "percent_of_heat": 2.8}, {"branch": 1, "at": "q = (1/9, 1/9, 1/5)", "equivalent_wavevectors": 8, "frequency_cm-1": 45, "speed_km_per_s": 3.7, "lifetime_ps": 51, "percent_of_heat": 2.8}, {"branch": 1, "at": "q = (1/9, 0, 1/5)", "equivalent_wavevectors": 8, "frequency_cm-1": 45, "speed_km_per_s": 4.0, "lifetime_ps": 38, "percent_of_heat": 2.7}], "heat_capacity_weighted_anharmonic_linewidth_percent_of_frequency": 1.4, "cubic_forces_at_classical_thermal_displacements_percent_of_harmonic": 13, "four_phonon_percent_of_heat_carrying_phonons_scattering": 4, "tunnelling_percent_of_conductivity": 3}, "ground_state": {"method": "r²SCAN", "program": "dft", "energy_above_hull_meV_per_atom": 70, "magnetic_order": "antiferromagnetic"}, "notes_on_the_results": {"notes": ["The conductivity would be 4% higher without four-phonon scattering, and 1% higher in the relaxation-time approximation.", "Our own correction for the longest sound waves, which phono3py's mesh samples poorly, gives 16% of the conductivity.", "The grains' walls are taken to scatter every phonon. The conductivity in grains includes 0.55 W/(m K) of tunnelling, which was calculated again with the walls' scattering added to the modes' widths. The values by axis within one grain include tunnelling.", "Tunnelling isn't calculated again for the mean values without four-phonon scattering and with one isotope of each element, but is held at 0.54 W/(m K).", "By the fitted force constants, the lowest optical mode at Γ is 120 cm⁻¹, moving the atoms mostly perpendicular to c, with 57% of its kinetic energy on Ga and 36% on Cr; and the lowest mode of the waves that double the cell, at Z, is 74 cm⁻¹, moving the atoms mostly perpendicular to c, with 30% of its kinetic energy on Ga, 26% on Pd, 22% on O and 22% on Cr. A mode can be low because its atoms are heavy, so these shares needn't show which atom is held most loosely.", "A separate calculation of its harmonic spectrum, by frozen waves, found no imaginary mode at its own wavevectors.", "The remaining notes are on the crystal's structure and ground state.", "Without a U, the gap in r²SCAN of a compound with moments on an open d shell can be several times too narrow."]}, "run_times": {"this_property": ["Drawing of randomly displaced supercells: 3 s on 4 vCPUs (AMD EPYC).", "r²SCAN single point, 82 runs (spin-polarised): from 29 s (54 atoms, 36 k-points) to 5.1 min (90 atoms, 4×4×4 k-mesh) on 16 vCPUs (AMD EPYC), summing to 2.2 h.", "phono3py and FourPhonon, phonon Boltzmann transport with three-phonon scattering and randomly sampled four-phonon processes, after a fit of force constants to given forces (18 atoms, 405 three-phonon q-points): 2.9 min on 16 vCPUs (AMD EPYC).", "Together these used 36 vCPU-hours."]}}